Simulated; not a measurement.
{"material": "amorphous SiO₂/largely crystalline HfO₂ with an oxide layer of 75% Sr and 25% Ta", "family": "dipole layers between amorphous silica and largely crystalline hafnia", "design": {"dopant": "Sr", "codopant": "Ta", "share": 25}, "added_cations_1e14_per_cm2": {"Sr": 5.44, "Ta": 1.81}, "method": "Learned potentials made this structure. NEP89 quenched the two films, and PET-MAD relaxed them, and then, with every mass set to 25 u, melted the middle of the stack at 5000 K, held it at 3200 K for 4.5 ps, cooled it to 1400 K in 9 ps and then to 100 K, and relaxed it. r²SCAN at 500 eV (PAW, Γ point, dipole correction) then relaxed it for up to 12 steps, towards 0.12 eV/Å. Atoms tagged 0 stayed where the potentials put them, and those tagged 2 moved as one body. The undoped stacks' and crystalline oxides' values were calculated beforehand in the DFT code, with the same PAW files. A threshold shift is the vacuum step of a blank, which is the same stack with a layer of HfO₂, less this stack's.", "check_against_measurements": "This method missed its check: for six elements, differences between mean shifts were 0.32 V off, where 0.25 was allowed and predicting no change gives 0.44. That supports a large change's direction, and not its size. The other quantities are unchecked. Measured with Sr alone, in other stacks: the most negative of five caps of unknown dose (Kirsch et al., Applied Physics Letters, 2008), whose shifts were 0.25 to 0.6 V in size (Sivasubramani et al., VLSI Symposium 2007).", "limits": "There is no silicon channel, gate metal or fixed charge, and the layer was put at the interface by hand. The potentials have no explicit long-range electrostatics. PET-MAD's energies favour large dipoles more than r²SCAN's do, so it probably exaggerates differences between layers. The slab's free faces can set its gap. The melt's height is fixed by an assumed volume for each oxide, which the added thickness mostly repeats.", "note": "This is one small glass. Its step scatters from glass to glass by 0.6 to 1.2 V, depending on the layer, so only the mean of many is a prediction. A state's shares are as the DFT code divides it among the atoms, and another division would give other shares.", "zero_of_the_shifts": "The blank only adds HfO₂ to HfO₂, which should shift nothing, yet its vacuum step lies 0.26 ± 0.05 V from that of the stack with no layer, for an unknown cause. So the zero of these shifts is unsure by about that much, and those from the blank were mostly more negative than the measured ones.", "threshold_shift_of_all_cells_V": {"mean": -0.908, "standard_error": 0.078, "cells": 128, "mean_from_the_stack_with_no_layer": -0.643}, "r2SCAN": {"vacuum_step_hafnia_less_silica_eV": 0.185, "slab_gap_eV": 3.647, "highest_filled_state_shares": {"O": 0.95, "Si": 0.0, "Hf": 0.04, "Sr": 0.0, "Ta": 0.0}, "lowest_empty_state_shares": {"O": 0.62, "Si": 0.35, "Hf": 0.0, "Sr": 0.02, "Ta": 0.01}, "threshold_shift_V": -1.881, "largest_force_left_eV_per_angstrom": 0.428, "dopants": {"Sr": {"effective_coordination_number": 5.13, "oxygen_bond_angstrom": 2.5, "share_of_its_oxygens_on_Si": 0.42, "share_of_its_oxygens_on_Hf": 0.5}, "Ta": {"effective_coordination_number": 4.81, "oxygen_bond_angstrom": 1.93, "share_of_its_oxygens_on_Si": 0.1, "share_of_its_oxygens_on_Hf": 0.6}}, "Si_O_Si_bridges": 45, "oxygens_on_one_Si": 6, "O_O_bonds": 0}, "structure_from_the_learned_potentials": {"cell_angstrom": [10.5, 10.5, 29.0], "elements": "O O O O O Si Si O O O O O O O Si O O Si O O O Si Si Si Si O O Si O O O Si O Si O O O O O O O Si O O O Si O Si O O Si Si O O Si O Si O O Si Si O O O Si O Si O O Si O Si O O O O Hf Hf O Hf Hf O O O O O O O O Hf O O Hf Hf O Hf O Hf Hf O O O Hf O Hf Hf O Hf O Hf O O O O Hf O Hf Hf O Hf O Hf O Hf O O O O O O O O O O O O O O O Hf Hf Hf O O O O O O Sr Sr Sr O Ta Sr O Ta O O O O Sr Sr O", "tags": "0001000011000001111000010111010011111001001001101011111011010011100111102112122122111112222121222111112112221121221212221112111222121122212121121111111111111111111", "positions_angstrom": [[8.595, 2.858, 5.072], [7.49, 2.323, 7.382], [4.572, 2.184, 7.666], [2.43, 6.753, 12.931], [8.938, 7.068, 8.323], [7.246, 3.088, 5.973], [4.482, 1.883, 6.077], [7.182, 4.684, 6.255], [8.629, 0.034, 11.995], [4.542, 0.344, 9.374], [0.291, 10.341, 7.736], [3.583, 8.041, 5.62], [9.866, 8.601, 6.03], [5.073, 6.066, 6.184], [10.054, 2.414, 5.674], [9.032, 3.188, 15.065], [9.327, 4.164, 12.147], [4.348, 1.916, 9.225], [2.884, 2.434, 9.785], [5.875, 2.416, 5.393], [7.478, 7.368, 6.222], [3.532, 6.531, 6.224], [8.811, 2.454, 8.304], [3.617, 7.769, 13.169], [6.568, 6.095, 6.758], [8.693, 3.585, 9.453], [2.409, 9.854, 10.382], [3.223, 2.724, 12.984], [2.935, 6.519, 7.744], [3.547, 4.913, 9.731], [10.207, 0.818, 5.336], [3.209, 9.513, 6.208], [7.096, 5.364, 14.374], [9.958, 9.66, 11.721], [0.732, 0.131, 12.136], [3.12, 2.768, 14.549], [8.984, 1.134, 9.202], [2.65, 5.409, 5.41], [6.499, 6.269, 8.38], [5.5, 2.533, 10.149], [4.184, 0.282, 5.832], [2.167, 3.931, 5.951], [1.226, 4.852, 9.834], [8.343, 9.506, 7.849], [10.048, 2.59, 7.284], [7.705, 6.783, 9.373], [3.107, 1.247, 12.299], [9.527, 10.202, 8.746], [4.692, 3.351, 12.568], [0.786, 3.398, 5.248], [2.511, 3.862, 10.472], [2.313, 10.382, 11.928], [9.948, 9.385, 10.08], [4.509, 8.356, 9.911], [8.373, 4.325, 10.846], [2.064, 4.099, 7.586], [3.602, 9.556, 9.334], [2.986, 9.284, 12.912], [1.741, 9.798, 5.612], [5.933, 2.863, 11.663], [8.673, 8.107, 7.054], [3.147, 9.31, 7.81], [8.509, 5.885, 10.457], [5.043, 7.573, 12.325], [5.662, 8.399, 11.057], [3.262, 2.797, 5.546], [2.335, 5.307, 8.656], [7.018, 7.86, 10.353], [6.054, 9.854, 11.629], [7.13, 0.123, 12.591], [10.114, 8.324, 12.563], [0.245, 10.005, 6.146], [3.949, 2.748, 23.862], [5.021, 2.758, 20.243], [2.141, 6.51, 16.533], [1.508, 2.747, 23.922], [8.822, 0.932, 19.701], [2.657, 4.497, 23.496], [9.157, 7.996, 21.908], [1.049, 9.806, 18.38], [0.069, 6.246, 22.398], [9.198, 9.752, 23.858], [5.118, 6.132, 20.203], [2.525, 6.159, 19.977], [4.888, 1.026, 18.362], [4.973, 9.766, 20.269], [5.282, 9.471, 16.601], [9.197, 2.751, 23.86], [6.756, 2.749, 23.915], [2.656, 0.996, 23.495], [6.437, 0.999, 22.097], [7.252, 7.904, 18.122], [7.903, 4.498, 23.489], [3.631, 4.431, 19.801], [1.508, 9.745, 23.921], [0.07, 2.748, 22.392], [9.16, 1.005, 21.904], [0.979, 2.752, 18.685], [3.574, 1.054, 19.846], [10.181, 1.037, 18.167], [10.265, 2.738, 20.268], [10.141, 8.196, 17.987], [2.656, 7.995, 23.498], [7.348, 4.664, 18.166], [1.185, 6.107, 18.366], [5.318, 6.249, 22.388], [6.433, 4.499, 22.098], [7.904, 7.998, 23.49], [7.744, 9.684, 19.917], [6.195, 2.744, 18.396], [3.909, 0.999, 21.91], [2.413, 9.87, 19.983], [6.757, 6.249, 23.913], [3.95, 9.751, 23.867], [8.929, 8.015, 19.624], [3.908, 8.003, 21.911], [3.417, 8.062, 19.982], [7.906, 0.999, 23.487], [1.185, 0.998, 22.106], [0.072, 9.746, 22.391], [10.308, 6.31, 20.117], [8.857, 4.564, 19.712], [2.434, 2.742, 20.159], [5.319, 2.748, 22.389], [4.906, 4.445, 18.252], [2.223, 4.33, 18.232], [10.231, 4.47, 18.229], [1.183, 4.499, 22.11], [1.51, 6.246, 23.928], [3.952, 6.249, 23.864], [10.29, 9.748, 20.157], [6.757, 9.749, 23.916], [2.107, 8.01, 18.462], [2.21, 1.164, 18.149], [9.154, 4.504, 21.905], [3.906, 4.502, 21.908], [9.198, 6.248, 23.869], [7.4, 0.858, 18.104], [1.185, 7.993, 22.109], [6.11, 9.716, 18.501], [5.318, 9.749, 22.392], [3.601, 7.966, 16.727], [7.802, 2.751, 19.766], [6.434, 8.0, 22.099], [7.761, 6.304, 19.931], [4.085, 7.741, 14.719], [7.101, 10.129, 14.102], [5.95, 2.571, 16.407], [3.806, 0.932, 16.141], [7.865, 1.283, 15.766], [0.868, 7.857, 14.864], [4.693, 7.966, 18.512], [8.749, 4.629, 14.031], [0.413, 6.192, 11.886], [6.723, 1.711, 12.462], [6.201, 6.202, 18.521], [2.198, 9.464, 16.44], [5.451, 6.483, 16.739], [9.997, 5.935, 14.322], [6.9, 4.128, 11.448], [4.875, 4.496, 15.494], [6.592, 7.884, 15.108], [2.219, 3.702, 12.043]]}, "structure_after_r2SCAN": {"cell_angstrom": [10.5, 10.5, 29.0], "elements": "O O O O O Si Si O O O O O O O Si O O Si O O O Si Si Si Si O O Si O O O Si O Si O O O O O O O Si O O O Si O Si O O Si Si O O Si O Si O O Si Si O O O Si O Si O O Si O Si O O O O Hf Hf O Hf Hf O O O O O O O O Hf O O Hf Hf O Hf O Hf Hf O O O Hf O Hf Hf O Hf O Hf O O O O Hf O Hf Hf O Hf O Hf O Hf O O O O O O O O O O O O O O O Hf Hf Hf O O O O O O Sr Sr Sr O Ta Sr O Ta O O O O Sr Sr O", "tags": "0001000011000001111000010111010011111001001001101011111011010011100111102112122122111112222121222111112112221121221212221112111222121122212121121111111111111111111", "positions_angstrom": [[8.595, 2.858, 5.072], [7.49, 2.323, 7.382], [4.572, 2.184, 7.666], [2.556, 6.67, 12.164], [8.938, 7.068, 8.323], [7.246, 3.088, 5.973], [4.482, 1.883, 6.077], [7.182, 4.684, 6.255], [8.619, 0.087, 11.96], [4.487, 0.35, 9.378], [0.291, 10.341, 7.736], [3.583, 8.041, 5.62], [9.866, 8.601, 6.03], [5.073, 6.066, 6.184], [10.054, 2.414, 5.674], [9.054, 3.014, 14.954], [9.31, 4.059, 12.071], [4.308, 1.918, 9.222], [2.841, 2.434, 9.756], [5.875, 2.416, 5.393], [7.478, 7.368, 6.222], [3.532, 6.531, 6.224], [8.811, 2.454, 8.304], [3.562, 7.613, 12.886], [6.568, 6.095, 6.758], [8.652, 3.606, 9.411], [2.369, 9.761, 10.346], [3.12, 2.637, 12.91], [2.935, 6.519, 7.744], [3.541, 4.874, 9.709], [10.207, 0.818, 5.336], [3.209, 9.513, 6.208], [7.031, 5.174, 14.288], [9.904, 9.634, 11.722], [0.721, 0.034, 12.141], [2.932, 2.677, 14.461], [8.996, 1.138, 9.198], [2.65, 5.409, 5.41], [6.499, 6.269, 8.38], [5.47, 2.511, 10.145], [4.184, 0.282, 5.832], [2.167, 3.931, 5.951], [1.206, 4.863, 9.808], [8.343, 9.506, 7.849], [10.048, 2.59, 7.284], [7.709, 6.78, 9.367], [3.084, 1.159, 12.223], [9.527, 10.202, 8.746], [4.601, 3.294, 12.541], [0.786, 3.398, 5.248], [2.468, 3.864, 10.454], [2.291, 10.281, 11.893], [9.922, 9.371, 10.078], [4.559, 8.352, 9.842], [8.318, 4.293, 10.825], [2.064, 4.099, 7.586], [3.596, 9.536, 9.327], [3.014, 9.188, 12.846], [1.741, 9.798, 5.612], [5.876, 2.839, 11.663], [8.673, 8.107, 7.054], [3.147, 9.31, 7.81], [8.459, 5.861, 10.462], [5.126, 7.593, 12.257], [5.703, 8.428, 10.988], [3.262, 2.797, 5.546], [2.335, 5.307, 8.656], [7.077, 7.913, 10.307], [6.057, 9.906, 11.509], [7.106, 0.109, 12.538], [9.956, 8.299, 12.586], [0.245, 10.005, 6.146], [3.692, 2.525, 23.547], [4.771, 2.522, 19.926], [1.813, 6.347, 16.299], [1.251, 2.524, 23.607], [8.558, 0.714, 19.432], [2.4, 4.274, 23.182], [8.9, 7.773, 21.593], [0.766, 9.662, 18.103], [-0.188, 6.023, 22.083], [8.941, 9.529, 23.543], [4.904, 5.844, 19.886], [2.308, 5.908, 19.687], [4.626, 0.806, 18.029], [4.676, 9.558, 19.955], [4.994, 9.209, 16.299], [8.94, 2.528, 23.545], [6.499, 2.526, 23.6], [2.399, 0.774, 23.18], [6.18, 0.776, 21.782], [6.952, 7.695, 17.846], [7.646, 4.275, 23.174], [3.418, 4.188, 19.488], [1.25, 9.522, 23.606], [-0.187, 2.525, 22.077], [8.903, 0.782, 21.589], [0.737, 2.531, 18.388], [3.325, 0.849, 19.539], [9.89, 0.866, 17.858], [10.008, 2.512, 19.961], [9.691, 8.302, 17.508], [2.399, 7.772, 23.183], [7.134, 4.452, 17.857], [0.974, 5.793, 18.121], [5.061, 6.026, 22.073], [6.176, 4.276, 21.783], [7.647, 7.775, 23.175], [7.446, 9.455, 19.656], [5.97, 2.495, 18.107], [3.652, 0.776, 21.595], [2.113, 9.72, 19.7], [6.5, 6.026, 23.598], [3.693, 9.528, 23.552], [8.649, 7.849, 19.274], [3.651, 7.78, 21.596], [3.027, 7.886, 19.705], [7.649, 0.776, 23.172], [0.928, 0.775, 21.791], [-0.185, 9.523, 22.076], [10.048, 6.134, 19.737], [8.611, 4.356, 19.409], [2.179, 2.524, 19.864], [5.062, 2.525, 22.074], [4.688, 4.194, 17.916], [2.024, 4.075, 17.917], [9.997, 4.236, 17.936], [0.926, 4.276, 21.796], [1.252, 6.023, 23.613], [3.695, 6.026, 23.549], [10.004, 9.534, 19.844], [6.5, 9.526, 23.601], [1.589, 7.788, 18.31], [1.95, 0.957, 17.823], [8.897, 4.282, 21.59], [3.648, 4.28, 21.593], [8.941, 6.025, 23.554], [7.126, 0.61, 17.875], [0.928, 7.77, 21.794], [5.812, 9.48, 18.224], [5.061, 9.527, 22.077], [3.352, 7.704, 16.411], [7.551, 2.544, 19.469], [6.177, 7.777, 21.784], [7.517, 6.105, 19.621], [3.867, 7.319, 14.444], [7.072, 10.001, 14.004], [5.853, 2.326, 16.117], [3.582, 0.691, 15.849], [7.896, 1.113, 15.674], [0.186, 7.859, 15.151], [4.306, 7.746, 18.243], [8.692, 4.464, 13.958], [0.337, 6.175, 11.899], [6.673, 1.701, 12.482], [5.962, 5.952, 18.246], [1.963, 9.223, 16.202], [5.19, 6.291, 16.478], [9.904, 5.804, 14.235], [6.848, 4.102, 11.44], [4.798, 4.275, 15.256], [6.363, 7.708, 14.857], [2.126, 3.629, 12.0]]}, "run_times": ["melt and quench of 2 cells with the learned potential PET-MAD, 64 runs (163 atoms): 2,571 to 5,003 s each on 4 vCPUs (AMD EPYC, Intel Xeon).", "r²SCAN relaxation, 128 runs (163 atoms): 130 to 856 s each on 16 vCPUs (AMD EPYC, Intel Xeon).", "HSE06 single point, 4 runs (163 atoms): 419 to 709 s each on 16 vCPUs (AMD EPYC, Intel Xeon)."]}